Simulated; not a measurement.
{"formula": "Ga4Al2O9", "space_group": "P-3c1", "property": "lattice thermal conductivity", "of": {"temperature_K": 300}, "method": {"name": "the phonons' Boltzmann equation with three-phonon, four-phonon and isotope scattering, and wave-like tunnelling between branches, on forces from r²SCAN", "program": "The DFT code, phono3py 4.13 and FourPhonon 1.3, with our own scripts for the force constants", "known_error": "In our test of r²SCAN near 300 K on 44 crystals that are bonded in three dimensions, it lay typically 13% above single crystals' measured values and 50% above polycrystals', and one in ten was off by a factor of 2."}, "notes": ["Ga and Al are ordered here on sites with like surroundings, over which a real sample may mix them at random. The conductivity is the ordered model's. Scattering by disorder is left out, so the disordered alloy's may be several times lower, above all where it mixes unlike masses.", "The conductivity is a mean over directions, for the perfect lattice as it is at 0 K, whether or not that survives to this temperature.", "The force constants were fitted to the forces in 48 randomly displaced supercells, with Born charges found by perturbation theory with r²SCAN.", "The strongest bonds set the cubic forces' share, which says little of a loosely held atom.", "The carriers' medians are weighted by the heat that each mode carries, and that of the free path needn't be the product of the other two. These medians follow whichever modes still carry the heat, so more scattering can raise them.", "Branches are counted from the lowest at each wavevector.", "The phonons' mesh has 147 wavevectors, and a listed mode's share of the heat is that of all its equivalent wavevectors together. The modes nearest Γ also stand for the longer waves that the mesh misses, so their shares, and those of the lowest frequencies, depend on the mesh.", "Tunnelling between branches is in the conductivity, and is left out of the shares of the heat and of the medians.", "The grains' walls are taken to scatter every phonon. The values by axis within one grain have the bulk crystal's tunnelling.", "An element's sites are numbered in the order in which the structure lists them.", "Wavevectors q are in the reciprocal axes of the conventional cell.", "The remaining notes are on the crystal's structure and ground state.", "The gap in r²SCAN is typically 20 to 30% too narrow, by our tests."], "values": {"conductivity_W_per_m_K": 13, "conductivity_by_axis_W_per_m_K": {"a": 11, "b": 11, "c": 15}, "isotopically_pure_conductivity_W_per_m_K": 13, "conductivity_in_100_nm_grains_W_per_m_K": 6.9, "conductivity_by_axis_within_one_100_nm_grain_W_per_m_K": {"a": 6.8, "b": 6.8, "c": 7.2}, "frequency_below_which_heat_is_carried_in_100_nm_grains_cm-1": {"50%": 108, "90%": 243}, "percent_of_heat_by_the_lowest_three_branches_in_100_nm_grains": 50, "lattice_thermal_diffusivity_mm2_per_s": 4.0, "isochoric_heat_capacity_MJ_per_m3_K": 3.16, "heat_carriers": {"median_free_path_nm": 89, "median_speed_km_per_s": 4.6, "median_lifetime_ps": 17, "percent_of_heat_capacity_that_carries_half_the_heat": 0.4}, "frequency_below_which_heat_is_carried_cm-1": {"50%": 95, "90%": 177}, "percent_of_heat_by_frequency_cm-1": {"0 to 50": 6, "50 to 75": 37, "75 to 100": 23, "100 to 125": 14, "125 to 150": 7, "150 to 175": 3, "175 to 200": 3, "200 to 225": 2, "225 to 250": 1, "over 250": 5}, "percent_of_heat_by_branch": {"1": 14, "2": 25, "3": 17, "4": 6, "5": 20, "6": 2, "7 to 90": 15}, "modes_that_carry_the_most_heat": [{"branch": 5, "at": "q = (0, 0, 1/3)", "equivalent_wavevectors": 2, "frequency_cm-1": 70, "speed_km_per_s": 8.2, "lifetime_ps": 70, "percent_of_heat": 12.6}, {"branch": 3, "at": "q = (1/7, 0, 0)", "equivalent_wavevectors": 6, "frequency_cm-1": 97, "speed_km_per_s": 8.2, "lifetime_ps": 18, "percent_of_heat": 12.3}, {"branch": 2, "at": "q = (1/7, 0, 0)", "equivalent_wavevectors": 6, "frequency_cm-1": 53, "speed_km_per_s": 4.7, "lifetime_ps": 29, "percent_of_heat": 6.6}, {"branch": 2, "at": "q = (0, 1/7, 1/3)", "equivalent_wavevectors": 6, "frequency_cm-1": 69, "speed_km_per_s": 4.5, "lifetime_ps": 36, "percent_of_heat": 6.0}, {"branch": 2, "at": "q = (1/7, 0, 1/3)", "equivalent_wavevectors": 6, "frequency_cm-1": 66, "speed_km_per_s": 4.7, "lifetime_ps": 29, "percent_of_heat": 5.2}, {"branch": 5, "at": "q = (1/7, 0, 1/3)", "equivalent_wavevectors": 6, "frequency_cm-1": 116, "speed_km_per_s": 7.7, "lifetime_ps": 8.9, "percent_of_heat": 4.2}, {"branch": 1, "at": "q = (0, 1/7, 1/3)", "equivalent_wavevectors": 6, "frequency_cm-1": 68, "speed_km_per_s": 4.8, "lifetime_ps": 21, "percent_of_heat": 3.8}, {"branch": 1, "at": "q = (1/7, 0, 0)", "equivalent_wavevectors": 6, "frequency_cm-1": 47, "speed_km_per_s": 4.1, "lifetime_ps": 17, "percent_of_heat": 3.0}], "heat_capacity_weighted_anharmonic_linewidth_percent_of_frequency": 1.5, "cubic_forces_at_classical_thermal_displacements_percent_of_harmonic": 12, "four_phonon_percent_of_heat_carrying_phonons_scattering": 4, "tunnelling_percent_of_conductivity": 6}, "structure": {"cell": {"a": 4.91, "c": 13.298}, "sites": [["Ga", "4d", "1/3", "2/3", 0.0228], ["Ga", "4d", "1/3", "2/3", 0.3121], ["Al", "4c", 0, 0, 0.1482], ["O", "6f", 0.2948, 0, 0.25], ["O", "12g", 0.0287, 0.3517, 0.9153]], "relaxed_in": "r²SCAN", "starting_structure": "a calculated one from the Alexandria database"}, "ground_state": {"method": "r²SCAN", "program": "dft", "energy_above_hull_meV_per_atom": 20, "magnetic_order": "none"}, "notes_on_the_results": {"notes": ["The conductivity would be 4% higher without four-phonon scattering, and unchanged in the relaxation-time approximation.", "Our own correction for the longest sound waves, which phono3py's mesh samples poorly, gives 22% of the conductivity.", "Tunnelling isn't calculated again for the mean values without four-phonon scattering, with one isotope of each element and in grains, but is held at 0.75 W/(m K).", "By the fitted force constants, the lowest optical mode at Γ is 99 cm⁻¹, moving the atoms mostly perpendicular to c, with 63% of its kinetic energy on Ga (58% on Ga2), 26% on O (16% on O1) and 11% on Al; and the lowest mode of the waves that double the cell, at A, is 52 cm⁻¹, moving the atoms mostly perpendicular to c, with 60% of its kinetic energy on Ga (31% on Ga2 and 29% on Ga1), 29% on O (19% on O2) and 11% on Al.", "A separate calculation of its harmonic spectrum, by frozen waves, found no imaginary mode at its own wavevectors."]}, "run_times": {"this_property": ["Drawing of randomly displaced supercells: 2 s on 4 vCPUs (Intel Xeon).", "r²SCAN single point, 48 runs: from 9 s (90 atoms, 4 k-points) to 44 s (150 atoms, 2×2×2 k-mesh) on 16 vCPUs (AMD EPYC), summing to 13 min.", "r²SCAN single point, 4 runs (90 atoms, 3 k-points): 20 to 25 s each on 4 vCPUs (AMD EPYC), summing to 90 s.", "r²SCAN DFPT permittivity and Born charges with their ground state (30 atoms, 50 k-points, further k-points of its own for the field's response): 25 s on 16 vCPUs (AMD EPYC).", "phono3py and FourPhonon, phonon Boltzmann transport with three-phonon scattering and randomly sampled four-phonon processes, after a fit of force constants to given forces (30 atoms, 147 three-phonon q-points): 3.3 min on 16 vCPUs (Intel Xeon).", "Together these used 4.5 vCPU-hours."]}}